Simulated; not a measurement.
{"series": "The ions of Zr(OtBu)ₙ, in the gas", "what_changes": "the number of OtBu ligands, n", "about": "These values are gathered from the members' own records, and the series may have further members that aren't given here. A pair of members is compared in the methods that have both. The methods disagree on it if two put it in opposite orders, each by more than any stated margin, and it's otherwise too close to tell if one is within that margin. Signs are counted likewise. A percentage is null where the mean size is within the margin. Agreement between methods doesn't show that they're right.", "quantities": [{"quantity": "the vertical ionisation energy, in eV", "methods_and_checks": ["Single points in PySCF, in a triple-zeta basis with diffuse functions (quadruple zeta for CCSD(T)), on ωB97X-D3(BJ) structures, with a shared spin–orbit shift and, unless the value is vertical, zero-point energy. A member may never have been made. The check that follows covers only the members that are marked as within it. On 24 measured vertical ionisation energies of transition metals' compounds (d⁰ and d¹⁰ halides and oxides, metallocenes and two carbonyls), ωB97M-V is off by a mean of 0.22 eV (2.3%), which passes the limit of 5% that was set beforehand, as do its trends."], "members": [{"member": "Zr(OtBu)", "note": "In the reference determinant of B2GP-PLYP-D3(BJ), Zr(OtBu) is a mixture of spins (⟨S²⟩ is 0.94, against 0.75 for a pure doublet), which makes B2GP-PLYP-D3(BJ) less sure.", "ωB97M-V": 5.92, "PBE0-D3(BJ)": 5.65, "r²SCAN-D4": 5.62, "B2GP-PLYP-D3(BJ)": 5.78, "CCSD(T)": 6.03}, {"member": "Zr(OtBu)2", "note": "In ωB97M-V, Zr(OtBu)2 is a mixture of spins (⟨S²⟩ is 0.44, against 0.00 for a pure singlet), and no energy is corrected for that.", "ωB97M-V": 5.72, "PBE0-D3(BJ)": 5.6, "r²SCAN-D4": 5.56, "B2GP-PLYP-D3(BJ)": 5.59}, {"member": "Zr(OtBu)3", "ωB97M-V": 5.8, "PBE0-D3(BJ)": 5.79, "r²SCAN-D4": 5.8, "B2GP-PLYP-D3(BJ)": 5.71}, {"member": "Zr(OtBu)4", "ωB97M-V": 9.26, "PBE0-D3(BJ)": 8.59, "r²SCAN-D4": 8.09, "B2GP-PLYP-D3(BJ)": 9.03}], "agreement": {"margin": 0.05, "all methods": {"on_each_member's_sign": {"agree": 4, "disagree": 0}, "on_each_pair's_order": {"agree": 4, "disagree": 1, "too_close_to_tell": 1}}, "PBE0-D3(BJ) against ωB97M-V": {"on_each_member's_sign": {"agree": 4, "disagree": 0}, "on_each_pair's_order": {"agree": 4, "disagree": 1, "too_close_to_tell": 1}, "mean_difference": -0.267, "mean_absolute_difference_as_percent_of_the_mean_size": 4.0, "mean_absolute_difference_in_changes_between_members_as_percent_of_their_mean_size": 19.8}, "r²SCAN-D4 against ωB97M-V": {"on_each_member's_sign": {"agree": 4, "disagree": 0}, "on_each_pair's_order": {"agree": 5, "disagree": 1}, "mean_difference": -0.407, "mean_absolute_difference_as_percent_of_the_mean_size": 6.1, "mean_absolute_difference_in_changes_between_members_as_percent_of_their_mean_size": 34.0}, "B2GP-PLYP-D3(BJ) against ωB97M-V": {"on_each_member's_sign": {"agree": 4, "disagree": 0}, "on_each_pair's_order": {"agree": 6, "disagree": 0}, "mean_difference": -0.147, "mean_absolute_difference_as_percent_of_the_mean_size": 2.2, "mean_absolute_difference_in_changes_between_members_as_percent_of_their_mean_size": 4.0}}}, {"quantity": "the adiabatic ionisation energy, in eV", "methods_and_checks": ["Single points in PySCF, in a triple-zeta basis with diffuse functions (quadruple zeta for CCSD(T)), on ωB97X-D3(BJ) structures, with a shared spin–orbit shift and, unless the value is vertical, zero-point energy. A member may never have been made. Each ion has the lowest form that any start reached. Other isomers weren't searched for, and may lie lower. The check that follows covers only the members that are marked as within it. On 23 measured adiabatic ionisation energies of transition metals' compounds (small oxides, carbonyls, Cp compounds and three monofluorides), ωB97M-V is off by a mean of 0.22 eV (2.9%), which passes the limit of 5% that was set beforehand, as do its trends."], "members": [{"member": "Zr(OtBu)", "note": "In the reference determinant of B2GP-PLYP-D3(BJ), Zr(OtBu) is a mixture of spins (⟨S²⟩ is 0.94, against 0.75 for a pure doublet), which makes B2GP-PLYP-D3(BJ) less sure.", "ωB97M-V": 5.86, "PBE0-D3(BJ)": 5.58, "r²SCAN-D4": 5.56, "B2GP-PLYP-D3(BJ)": 5.71, "CCSD(T)": 5.97}, {"member": "Zr(OtBu)2", "note": "In ωB97M-V, Zr(OtBu)2 is a mixture of spins (⟨S²⟩ is 0.44, against 0.00 for a pure singlet), and no energy is corrected for that.", "ωB97M-V": 5.53, "PBE0-D3(BJ)": 5.4, "r²SCAN-D4": 5.37, "B2GP-PLYP-D3(BJ)": 5.37}, {"member": "Zr(OtBu)3", "ωB97M-V": 5.55, "PBE0-D3(BJ)": 5.5, "r²SCAN-D4": 5.51, "B2GP-PLYP-D3(BJ)": 5.47}, {"member": "Zr(OtBu)4", "ωB97M-V": 8.5, "PBE0-D3(BJ)": 8.31, "r²SCAN-D4": 8.14, "B2GP-PLYP-D3(BJ)": 8.54}], "agreement": {"margin": 0.05, "all methods": {"on_each_member's_sign": {"agree": 4, "disagree": 0}, "on_each_pair's_order": {"agree": 4, "disagree": 0, "too_close_to_tell": 2}}, "PBE0-D3(BJ) against ωB97M-V": {"on_each_member's_sign": {"agree": 4, "disagree": 0}, "on_each_pair's_order": {"agree": 5, "disagree": 0, "too_close_to_tell": 1}, "mean_difference": -0.162, "mean_absolute_difference_as_percent_of_the_mean_size": 2.6, "mean_absolute_difference_in_changes_between_members_as_percent_of_their_mean_size": 8.1}, "r²SCAN-D4 against ωB97M-V": {"on_each_member's_sign": {"agree": 4, "disagree": 0}, "on_each_pair's_order": {"agree": 4, "disagree": 0, "too_close_to_tell": 2}, "mean_difference": -0.215, "mean_absolute_difference_as_percent_of_the_mean_size": 3.4, "mean_absolute_difference_in_changes_between_members_as_percent_of_their_mean_size": 11.9}, "B2GP-PLYP-D3(BJ) against ωB97M-V": {"on_each_member's_sign": {"agree": 4, "disagree": 0}, "on_each_pair's_order": {"agree": 5, "disagree": 0, "too_close_to_tell": 1}, "mean_difference": -0.0875, "mean_absolute_difference_as_percent_of_the_mean_size": 1.7, "mean_absolute_difference_in_changes_between_members_as_percent_of_their_mean_size": 7.3}}}, {"quantity": "the adiabatic electron affinity, in eV", "methods_and_checks": ["Single points in PySCF, in a triple-zeta basis with diffuse functions (quadruple zeta for CCSD(T)), on ωB97X-D3(BJ) structures, with a shared spin–orbit shift and, unless the value is vertical, zero-point energy. A member may never have been made. Each ion has the lowest form that any start reached. Other isomers weren't searched for, and may lie lower. The check that follows covers only the members that are marked as within it. On 36 measured adiabatic electron affinities of transition metals' compounds (mostly oxides and carbonyls, with only two halides), ωB97M-V is off by a mean of 0.20 eV (9.8%), which passes the limit of 12% that was set beforehand, as do its trends."], "members": [{"member": "Zr(OtBu)", "note": "In the reference determinant of B2GP-PLYP-D3(BJ), Zr(OtBu) is a mixture of spins (⟨S²⟩ is 0.94, against 0.75 for a pure doublet), which makes B2GP-PLYP-D3(BJ) less sure. In the reference determinant of B2GP-PLYP-D3(BJ), Zr(OtBu)⁻ is a mixture of spins (⟨S²⟩ is 2.30, against 2.00 for a pure triplet), which makes B2GP-PLYP-D3(BJ) less sure.", "ωB97M-V": 0.34, "PBE0-D3(BJ)": 0.52, "r²SCAN-D4": 0.51, "B2GP-PLYP-D3(BJ)": 0.21, "CCSD(T)": 0.33}, {"member": "Zr(OtBu)2", "note": "In ωB97M-V, Zr(OtBu)2 is a mixture of spins (⟨S²⟩ is 0.44, against 0.00 for a pure singlet), and no energy is corrected for that.", "ωB97M-V": 0.68, "PBE0-D3(BJ)": 0.57, "r²SCAN-D4": 0.54, "B2GP-PLYP-D3(BJ)": 0.67}, {"member": "Zr(OtBu)3", "ωB97M-V": 0.33, "PBE0-D3(BJ)": 0.24, "r²SCAN-D4": 0.23, "B2GP-PLYP-D3(BJ)": 0.33}, {"member": "Zr(OtBu)4", "note": "In ωB97M-V the anion lies above the neutral and a free electron, so it's at best metastable.", "ωB97M-V": -0.41, "PBE0-D3(BJ)": -0.49, "r²SCAN-D4": -0.32, "B2GP-PLYP-D3(BJ)": -0.56}], "agreement": {"margin": 0.05, "all methods": {"on_each_member's_sign": {"agree": 4, "disagree": 0}, "on_each_pair's_order": {"agree": 4, "disagree": 1, "too_close_to_tell": 1}}, "PBE0-D3(BJ) against ωB97M-V": {"on_each_member's_sign": {"agree": 4, "disagree": 0}, "on_each_pair's_order": {"agree": 4, "disagree": 0, "too_close_to_tell": 2}, "mean_difference": -0.025, "mean_absolute_difference_as_percent_of_the_mean_size": 26.1, "mean_absolute_difference_in_changes_between_members_as_percent_of_their_mean_size": 26.8}, "r²SCAN-D4 against ωB97M-V": {"on_each_member's_sign": {"agree": 4, "disagree": 0}, "on_each_pair's_order": {"agree": 4, "disagree": 0, "too_close_to_tell": 2}, "mean_difference": 0.005, "mean_absolute_difference_as_percent_of_the_mean_size": 28.4, "mean_absolute_difference_in_changes_between_members_as_percent_of_their_mean_size": 34.1}, "B2GP-PLYP-D3(BJ) against ωB97M-V": {"on_each_member's_sign": {"agree": 4, "disagree": 0}, "on_each_pair's_order": {"agree": 5, "disagree": 0, "too_close_to_tell": 1}, "mean_difference": -0.0725, "mean_absolute_difference_as_percent_of_the_mean_size": 16.5, "mean_absolute_difference_in_changes_between_members_as_percent_of_their_mean_size": 17.4}}}, {"quantity": "the peak of the total cross section for ionisation by electrons, in Å²", "methods_and_checks": ["The binary-encounter-Bethe (BEB) model, on PySCF's Hartree–Fock orbitals with its threshold moved to DFT's ionisation energy, or on G₀W₀'s levels from ωB97X-D3(BJ). Both have core potentials beyond Ne. On 1 measured peak cross section of a transition metal's compound, BEB on Hartree–Fock's levels is off by 0.30 Å² (2.0%), but that is too few to judge."], "members": [{"member": "Zr(OtBu)", "note": "In the reference determinant of B2GP-PLYP-D3(BJ), Zr(OtBu) is a mixture of spins (⟨S²⟩ is 0.94, against 0.75 for a pure doublet), which makes B2GP-PLYP-D3(BJ) less sure.", "BEB on Hartree–Fock's levels": 17.5, "BEB on G₀W₀'s levels": 20.4}, {"member": "Zr(OtBu)2", "note": "In ωB97M-V, Zr(OtBu)2 is a mixture of spins (⟨S²⟩ is 0.44, against 0.00 for a pure singlet), and no energy is corrected for that.", "BEB on Hartree–Fock's levels": 29.0, "BEB on G₀W₀'s levels": 33.1}, {"member": "Zr(OtBu)3", "BEB on Hartree–Fock's levels": 39.9, "BEB on G₀W₀'s levels": 46.3}, {"member": "Zr(OtBu)4", "BEB on Hartree–Fock's levels": 51.5}], "agreement": {"BEB on G₀W₀'s levels against BEB on Hartree–Fock's levels": {"on_each_member's_sign": {"agree": 3, "disagree": 0}, "on_each_pair's_order": {"agree": 3, "disagree": 0}, "mean_difference": 4.47, "mean_absolute_difference_as_percent_of_the_mean_size": 15.5, "mean_absolute_difference_in_changes_between_members_as_percent_of_their_mean_size": 15.6}}}, {"quantity": "the mean static electronic polarisability, in Å³", "methods_and_checks": ["ωB97M-V without its VV10 term, in PySCF, with all electrons in x2c-TZVPPall and diffuse functions. The polarisability is the electronic part alone, from the dipole in small static fields. The check that follows covers only the members that are marked as within it. On 16 measured polarisabilities (of hydrides, halides, three metallocenes and OsO4), ωB97M-V is off by a mean of 0.31 Å³ (3.6%), which passes the limit of 6% that was set beforehand, as do its trends."], "members": [{"member": "Zr(OtBu)", "note": "In the reference determinant of B2GP-PLYP-D3(BJ), Zr(OtBu) is a mixture of spins (⟨S²⟩ is 0.94, against 0.75 for a pure doublet), which makes B2GP-PLYP-D3(BJ) less sure.", "ωB97M-V": 25.5}, {"member": "Zr(OtBu)2", "note": "In ωB97M-V, Zr(OtBu)2 is a mixture of spins (⟨S²⟩ is 0.44, against 0.00 for a pure singlet), and no energy is corrected for that.", "ωB97M-V": 29.1}, {"member": "Zr(OtBu)3", "ωB97M-V": 32.3}, {"member": "Zr(OtBu)4", "ωB97M-V": 38.5}]}]}